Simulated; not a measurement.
{"formula": "Sr2Mg3Pd2", "space_group": "C2/m", "property": "Bader charges", "method": {"name": "r²SCAN, with Bader's analysis of the density", "program": "our DFT code", "known_error": "In our tests on over 100 crystals, our DFT code's and VASP's mean charges of an element differed by 0.01 e in the median, and by about 0.3 e at most, in perchlorates, where our DFT code's match a calculation with all the electrons."}, "notes": ["Sites are numbered by element in the order of the structure's list, and are given only where an element's atoms differ by 0.05 e or more.", "A Bader charge is not an oxidation state: in a salt it's usually smaller, and in an alloy it also counts how the atoms share the space.", "Our own script averages the atoms' charges, and gives any maximum of the density on a bond between two like atoms of a non-metal or metalloid to those atoms.", "Electrons between the atoms, as in an electride, count as an atom's unless the density has a maximum there."], "structure": {"cell": {"a": 11.308, "b": 4.36, "c": 7.951, "beta": 115.82}, "sites": [["Sr", "4i", 0.3598, 0, 0.2211], ["Mg", "2a", 0, 0, 0], ["Mg", "4i", 0.1475, 0, 0.4323], ["Pd", "4i", 0.3642, 0, 0.7912]], "relaxed_in": "r²SCAN", "starting_structure": "a calculated one from the Alexandria database"}, "values": {"mean_charges_e": {"Sr": 1.25, "Mg": 1.02, "Pd": -2.78}, "charges_of_unlike_sites_e": {"Mg1": 1.19, "Mg2": 0.93}, "mean_basin_volumes_Å3": {"Sr": 22.2, "Mg": 14.1, "Pd": 45.0}}, "ground_state": {"method": "r²SCAN", "program": "our DFT code", "energy_above_hull_meV_per_atom": 11, "magnetic_order": "none"}, "run_times": {"this_property": ["Our DFT code, r²SCAN single point with Bader charges (7 atoms, 525 k-points): 12 s on 16 vCPUs (AMD EPYC)."]}}